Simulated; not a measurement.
{"formula": "Ni3Se4", "space_group": "R-3m", "property": "optical response and colour of a metal", "method": {"name": "r²SCAN+rVV10", "program": "dft", "known_error": "In our tests on 21 metals, its reflectance near 633 nm missed the measured one by 4 percentage points in the median, but by 19 to 28 in copper, TiN and AuAl₂, and in an earlier test by 38 in VN."}, "notes": ["The spectrum is that of independent particles, without local fields or spin–orbit coupling. The free electrons' damping isn't calculated, but taken as 0.1 eV. The transitions between bands are smeared by 0.1 eV, and their lifetimes, which would smooth peaks and dips, are left out.", "A reflectance is a flat surface's at normal incidence, and the colour is that of its mirror reflection in daylight. They and ε are means over polarisations. The film is free-standing and has that mean ε, and the sunlight is AM1.5G. The sphere is far smaller than the wavelength, and a value for a range is a mean over photon energy.", "Local fields would change ε most for light polarised perpendicular to its layers.", "The lowest plasmon is taken as the first energy at which ε₁ rises through zero with an ε₂ under 2, or under 5 if that zero is sharp. The strongest peak of energy loss can lie far higher. Over 8 eV ε₁ often grazes zero, so the plasmon can be many eV wide, and another zero could have counted. Its energy hasn't been tested against measurement."], "caution": "The crystal's structure or ground state is in some doubt; see the notes after the results.", "structure": {"cell": {"a": 3.538, "c": 33.257}, "sites": [["Ni", "3a", 0, 0, 0], ["Ni", "6c", 0, 0, 0.1468], ["Se", "6c", 0, 0, 0.2967], ["Se", "6c", 0, 0, 0.449]], "relaxed_in": "r²SCAN+rVV10", "starting_structure": "a guess, made by putting other elements into a known structure and scaling its cell"}, "values": {"unscreened_plasma_energy_of_free_electrons_eV": 4.16, "least_unscreened_plasma_energy_over_polarisations_eV": 2.86, "polarisation_of_plasmon_and_onset": "across c", "lowest_plasmon_eV": 20.43, "interband_onset_eV": null, "reflectance_percent": {"450 nm": 57, "550 nm": 64, "633 nm": 70, "650 nm": 69}, "permittivity_at_633_nm": {"ε1": -14, "ε2": 18}, "interband_ε2": {"0.5 eV": 44, "0.75 eV": 61, "1 eV": 46, "1.25 eV": 44, "1.5 eV": 31, "2 eV": 16, "3 eV": 7.1, "5 eV": 6.4}, "plasmonic_quality_−ε1/ε2_at_633_nm": 0.8, "colour_CIELAB": {"L*": 84, "a*": 1, "b*": 8, "C*": 8}, "sunlight_absorbed_by_an_opaque_piece_percent": 34, "daylight_through_a_10_nm_film_percent": 30, "width_of_hyperbolic_range_eV": 0.0, "absorption_of_a_small_sphere_in_water_um2_per_um3": {"400 to 700 nm": 24, "700 to 1350 nm": 3.8}, "mean_interband_ε2_from_800_to_2500_nm": 48}, "ground_state": {"method": "r²SCAN+rVV10", "program": "dft", "energy_above_hull_meV_per_atom": 100, "magnetic_order": "none"}, "notes_on_the_results": {"notes": ["The free electrons' plasma energy is 4.16 eV (4.7 across c and 2.9 along c). The plasmon is given for light polarised across c, where the crystal conducts best. That polarisation's ε₁ first rises through zero at 4.59 eV, but with an ε₂ of 4.1 that is too damped to count as a plasmon. With such a loss a zero counts only if its width is under a fifth of its energy, and this one's width is 2.92 eV. The lowest zero that is sharp, or has little loss, is the plasmon at 20.43 eV. By axis, the lowest plasmons are: none under 8 eV (a zero at 4.59 eV is too damped) across c and 6.55 eV (a zero at 0.36 eV is too damped) along c.", "Up to 8 eV, the mean ε₂ of the transitions between bands has local peaks of 67 at 0.7 eV and 6.6 at 5.1 eV. For light polarised across c, the ε₂ of the transitions between bands is already over 1 at 0.3 eV, the lowest energy that is looked at, so no onset is given. A clear window, in which it stays under 1 just above the plasmon, is looked for only where the plasmon lies under 5 eV.", "At 633 nm, depending on the polarisation, it reflects 72% across c and 65% along c, a contrast of 7 points.", "Between 0.5 and 5 eV, a small sphere of it in water absorbs with its most prominent peak at 4.20 eV, where its cross-section for each volume is 68 μm² per μm³ and ε is −1.4 + 4.4i for the polarisation that absorbs most. The sphere's plasmon needs ε₁ near −3.5 and a small ε₂.", "From 3.19 eV to 4.56 eV, ε₁ is negative for one polarisation and positive for another, and that is the widest of several such stretches. But to count as hyperbolic it has to be larger in size than ε₂ in both, and no such range is 0.05 eV wide. Within that stretch it comes nearest at 3.64 eV, where ε is −2.6 + 5.0i across c and 3.0 + 5.9i along c.", "The remaining notes are on the crystal's structure and ground state.", "The crystal lies 100 meV per atom above another structure of this formula, one from the Materials Project in space group Fd-3m.", "Another structure of this formula, a measured one (COD 9009244) in space group C2/m, lies 67 meV per atom below the crystal."]}, "run_times": {"this_property": ["r²SCAN+rVV10 single point with independent-particle optics (7 atoms, 675 k-points, 112 bands, k·p interpolation between the k-points): 2.0 min on 4 vCPUs (Intel Xeon)."]}}